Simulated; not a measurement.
{"series": "Ions by the loss of X from Rh(NH2)X2, in the gas", "what_changes": "the ligand X", "about": "These values are gathered from the members' own records, and the series may have further members that aren't given here. A pair of members is compared in the methods that have both. The methods disagree on it if two put it in opposite orders, each by more than any stated margin, and it's otherwise too close to tell if one is within that margin. Signs are counted likewise. A percentage is null where the mean size is within the margin. Agreement between methods doesn't show that they're right.", "quantities": [{"quantity": "the threshold at 0 K of dissociative attachment, with the electron on what is lost, in eV", "methods_and_checks": ["A threshold is the least energy that an electron has to bring for the parts at rest, with no barrier or resonance calculated, and a negative one means that the step gives out energy. Single points in PySCF, in a triple-zeta basis with diffuse functions (quadruple zeta for CCSD(T)), on ωB97X-D3(BJ) structures, with a shared spin–orbit shift and, unless the value is vertical, zero-point energy. A member may never have been made. Each ion has the lowest form that any start reached. Other isomers weren't searched for, and may lie lower. Thresholds of attachment aren't checked against measurements."], "members": [{"member": "e⁻ + RhF2(NH2) → RhF(NH2) + F⁻ (X = F)", "note": "The methods disagree on the spin of RhF2(NH2): the singlet is lower in B2GP-PLYP-D3(BJ), by up to 0.12 eV. The relaxed RhF2(NH2) is taken as the triplet in every method. The doublet of RhF(NH2) lies too close to its quartet to be sure of its spin.", "ωB97M-V": 0.08, "PBE0-D3(BJ)": 0.2, "r²SCAN-D4": 0.56, "B2GP-PLYP-D3(BJ)": 0.09, "CCSD(T)": 0.17}, {"member": "e⁻ + RhCl2(NH2) → RhCl(NH2) + Cl⁻ (X = Cl)", "note": "The methods disagree on the spin of RhCl2(NH2): the triplet is lower in ωB97M-V, by up to 0.02 eV. The relaxed RhCl2(NH2) is taken as the singlet in every method. The methods disagree on the spin of RhCl(NH2): the quartet is lower in PBE0-D3(BJ) and r²SCAN-D4, by up to 0.05 eV. The relaxed RhCl(NH2) is taken as the doublet in every method.", "ωB97M-V": -0.94, "PBE0-D3(BJ)": -0.64, "r²SCAN-D4": -0.38, "B2GP-PLYP-D3(BJ)": -0.5, "CCSD(T)": -0.59}, {"member": "e⁻ + Rh(NH2)(OAc)2 → Rh(NH2)(OAc) + OAc⁻ (X = OAc, acetato)", "ωB97M-V": -0.09, "PBE0-D3(BJ)": 0.01, "r²SCAN-D4": 0.39, "B2GP-PLYP-D3(BJ)": 0.13}], "agreement": {"margin": 0.05, "all methods": {"on_each_member's_sign": {"agree": 2, "disagree": 1}, "on_each_pair's_order": {"agree": 2, "disagree": 0, "too_close_to_tell": 1}}, "PBE0-D3(BJ) against ωB97M-V": {"on_each_member's_sign": {"agree": 2, "disagree": 0, "too_close_to_tell": 1}, "on_each_pair's_order": {"agree": 3, "disagree": 0}, "mean_difference": 0.173, "mean_absolute_difference_as_percent_of_the_mean_size": 46.8, "mean_absolute_difference_in_changes_between_members_as_percent_of_their_mean_size": 19.6}, "r²SCAN-D4 against ωB97M-V": {"on_each_member's_sign": {"agree": 2, "disagree": 1}, "on_each_pair's_order": {"agree": 3, "disagree": 0}, "mean_difference": 0.507, "mean_absolute_difference_as_percent_of_the_mean_size": 136.9, "mean_absolute_difference_in_changes_between_members_as_percent_of_their_mean_size": 7.8}, "B2GP-PLYP-D3(BJ) against ωB97M-V": {"on_each_member's_sign": {"agree": 2, "disagree": 1}, "on_each_pair's_order": {"agree": 2, "disagree": 0, "too_close_to_tell": 1}, "mean_difference": 0.223, "mean_absolute_difference_as_percent_of_the_mean_size": 60.4, "mean_absolute_difference_in_changes_between_members_as_percent_of_their_mean_size": 42.2}, "CCSD(T) against ωB97M-V": {"on_each_member's_sign": {"agree": 2, "disagree": 0}, "on_each_pair's_order": {"agree": 1, "disagree": 0}, "mean_difference": 0.22, "mean_absolute_difference_as_percent_of_the_mean_size": 43.1, "mean_absolute_difference_in_changes_between_members_as_percent_of_their_mean_size": 25.5}}}, {"quantity": "the threshold at 0 K of dissociative ionisation, in eV", "methods_and_checks": ["A threshold is the least energy that an electron has to bring for the parts at rest, with no barrier or resonance calculated, and a negative one means that the step gives out energy. Single points in PySCF, in a triple-zeta basis with diffuse functions (quadruple zeta for CCSD(T)), on ωB97X-D3(BJ) structures, with a shared spin–orbit shift and, unless the value is vertical, zero-point energy. A member may never have been made. Each ion has the lowest form that any start reached. Other isomers weren't searched for, and may lie lower. The check that follows covers only the members that are marked as within it. On 16 measured thresholds of dissociative ionisation (of halomethanes, three hydrides and three carbonyls), ωB97M-V is off by a mean of 0.25 eV (2.1%), which passes the limit of 3% that was set beforehand, as do its trends."], "members": [{"member": "e⁻ + RhF2(NH2) → RhF(NH2)⁺ + F + 2 e⁻ (X = F)", "note": "The methods disagree on the spin of RhF2(NH2): the singlet is lower in B2GP-PLYP-D3(BJ), by up to 0.12 eV. The relaxed RhF2(NH2) is taken as the triplet in every method. The singlet of RhF(NH2)⁺ lies too close to its triplet to be sure of its spin. Its own record has more doubts.", "ωB97M-V": 12.57, "PBE0-D3(BJ)": 12.46, "r²SCAN-D4": 12.68, "B2GP-PLYP-D3(BJ)": 12.69, "CCSD(T)": 12.6}, {"member": "e⁻ + RhCl2(NH2) → RhCl(NH2)⁺ + Cl + 2 e⁻ (X = Cl)", "note": "The methods disagree on the spin of RhCl2(NH2): the triplet is lower in ωB97M-V, by up to 0.02 eV. The relaxed RhCl2(NH2) is taken as the singlet in every method.", "ωB97M-V": 11.44, "PBE0-D3(BJ)": 11.47, "r²SCAN-D4": 11.61, "B2GP-PLYP-D3(BJ)": 11.85, "CCSD(T)": 11.65}, {"member": "e⁻ + Rh(NH2)(OAc)2 → Rh(NH2)(OAc)⁺ + OAc + 2 e⁻ (X = OAc, acetato)", "ωB97M-V": 11.16, "PBE0-D3(BJ)": 10.85, "r²SCAN-D4": 10.94, "B2GP-PLYP-D3(BJ)": 11.34}], "agreement": {"margin": 0.05, "all methods": {"on_each_member's_sign": {"agree": 3, "disagree": 0}, "on_each_pair's_order": {"agree": 3, "disagree": 0}}, "PBE0-D3(BJ) against ωB97M-V": {"on_each_member's_sign": {"agree": 3, "disagree": 0}, "on_each_pair's_order": {"agree": 3, "disagree": 0}, "mean_difference": -0.13, "mean_absolute_difference_as_percent_of_the_mean_size": 1.3, "mean_absolute_difference_in_changes_between_members_as_percent_of_their_mean_size": 24.1}, "r²SCAN-D4 against ωB97M-V": {"on_each_member's_sign": {"agree": 3, "disagree": 0}, "on_each_pair's_order": {"agree": 3, "disagree": 0}, "mean_difference": 0.02, "mean_absolute_difference_as_percent_of_the_mean_size": 1.4, "mean_absolute_difference_in_changes_between_members_as_percent_of_their_mean_size": 27.7}, "B2GP-PLYP-D3(BJ) against ωB97M-V": {"on_each_member's_sign": {"agree": 3, "disagree": 0}, "on_each_pair's_order": {"agree": 3, "disagree": 0}, "mean_difference": 0.237, "mean_absolute_difference_as_percent_of_the_mean_size": 2.0, "mean_absolute_difference_in_changes_between_members_as_percent_of_their_mean_size": 20.6}, "CCSD(T) against ωB97M-V": {"on_each_member's_sign": {"agree": 2, "disagree": 0}, "on_each_pair's_order": {"agree": 1, "disagree": 0}, "mean_difference": 0.12, "mean_absolute_difference_as_percent_of_the_mean_size": 1.0, "mean_absolute_difference_in_changes_between_members_as_percent_of_their_mean_size": 15.9}}}, {"quantity": "the threshold at 0 K of dissociative attachment, with the electron on what remains, in eV", "methods_and_checks": ["A threshold is the least energy that an electron has to bring for the parts at rest, with no barrier or resonance calculated, and a negative one means that the step gives out energy. Single points in PySCF, in a triple-zeta basis with diffuse functions (quadruple zeta for CCSD(T)), on ωB97X-D3(BJ) structures, with a shared spin–orbit shift and, unless the value is vertical, zero-point energy. A member may never have been made. Each ion has the lowest form that any start reached. Other isomers weren't searched for, and may lie lower. Thresholds of attachment aren't checked against measurements."], "members": [{"member": "e⁻ + RhF2(NH2) → RhF(NH2)⁻ + F (X = F)", "note": "The methods disagree on the spin of RhF2(NH2): the singlet is lower in B2GP-PLYP-D3(BJ), by up to 0.12 eV. The relaxed RhF2(NH2) is taken as the triplet in every method.", "ωB97M-V": 1.45, "PBE0-D3(BJ)": 1.57, "r²SCAN-D4": 1.91, "B2GP-PLYP-D3(BJ)": 1.35, "CCSD(T)": 1.38}, {"member": "e⁻ + RhCl2(NH2) → RhCl(NH2)⁻ + Cl (X = Cl)", "note": "The methods disagree on the spin of RhCl2(NH2): the triplet is lower in ωB97M-V, by up to 0.02 eV. The relaxed RhCl2(NH2) is taken as the singlet in every method.", "ωB97M-V": 0.24, "PBE0-D3(BJ)": 0.56, "r²SCAN-D4": 0.87, "B2GP-PLYP-D3(BJ)": 0.6, "CCSD(T)": 0.5}, {"member": "e⁻ + Rh(NH2)(OAc)2 → Rh(NH2)(OAc)⁻ (rearranged) + OAc (X = OAc, acetato)", "note": "Rh(NH2)(OAc)⁻ has 1 stretched or broken Rh–O bond (2.94 Å). So this value isn't comparable with an intact ion's.", "ωB97M-V": 1.5, "PBE0-D3(BJ)": 1.44, "r²SCAN-D4": 1.7, "B2GP-PLYP-D3(BJ)": 1.56}], "agreement": {"margin": 0.05, "all methods": {"on_each_member's_sign": {"agree": 3, "disagree": 0}, "on_each_pair's_order": {"agree": 2, "disagree": 1}}, "PBE0-D3(BJ) against ωB97M-V": {"on_each_member's_sign": {"agree": 3, "disagree": 0}, "on_each_pair's_order": {"agree": 2, "disagree": 0, "too_close_to_tell": 1}, "mean_difference": 0.127, "mean_absolute_difference_as_percent_of_the_mean_size": 15.7, "mean_absolute_difference_in_changes_between_members_as_percent_of_their_mean_size": 30.2}, "r²SCAN-D4 against ωB97M-V": {"on_each_member's_sign": {"agree": 3, "disagree": 0}, "on_each_pair's_order": {"agree": 2, "disagree": 0, "too_close_to_tell": 1}, "mean_difference": 0.43, "mean_absolute_difference_as_percent_of_the_mean_size": 40.4, "mean_absolute_difference_in_changes_between_members_as_percent_of_their_mean_size": 34.1}, "B2GP-PLYP-D3(BJ) against ωB97M-V": {"on_each_member's_sign": {"agree": 3, "disagree": 0}, "on_each_pair's_order": {"agree": 2, "disagree": 0, "too_close_to_tell": 1}, "mean_difference": 0.107, "mean_absolute_difference_as_percent_of_the_mean_size": 16.3, "mean_absolute_difference_in_changes_between_members_as_percent_of_their_mean_size": 36.5}, "CCSD(T) against ωB97M-V": {"on_each_member's_sign": {"agree": 2, "disagree": 0}, "on_each_pair's_order": {"agree": 1, "disagree": 0}, "mean_difference": 0.095, "mean_absolute_difference_as_percent_of_the_mean_size": 19.5, "mean_absolute_difference_in_changes_between_members_as_percent_of_their_mean_size": 27.3}}}]}